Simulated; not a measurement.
{"formula": "HgBeSe2", "space_group": "Pna2_1", "property": "point defect", "of": {"defect": "Li on Be's site"}, "method": {"name": "r²SCAN supercell at one k-point, searched from several starting structures in PBEsol, corrected for its size, and set against HSE06's band edges", "program": "VASP 6.6.1, with our DFT code for the band edges and the permittivity, and pydefect 0.10.1 for the correction", "known_error": "Twenty-four acceptors' levels were 0.26 eV from measured ones on average, and mostly too deep, and localised holes were up to 0.8 eV too deep; formation energies were 0.5 eV off for Schottky and Frenkel pairs, nearly all in halides, and a like calculation of neutral oxygen vacancies was 0.8 eV off."}, "notes": ["Charges from +1 to −1 were calculated, in a supercell of 48 atoms whose images lie 9.5 Å apart. There, at one mean-value k-point, away from Γ, VASP relaxed nine defect structures with PBEsol, and then, with r²SCAN, the best at each charge that the defect held. A relaxation stops, often at its first step in the second functional, once it is predicted to gain under 4 meV more in the first or 8 meV in the second, and that gain is counted. One that runs out of steps may have up to 50 meV left. The size correction (after Kumagai and Oba) uses a static permittivity of 13.3 to 14.6 by axis.", "Only the nearest neighbours are listed, so longer bonds may be left out.", "The remaining notes are on the crystal's structure and ground state.", "The gap in r²SCAN is typically 20 to 30% too narrow, by our tests.", "With spin–orbit coupling a gap in r²SCAN is usually too narrow, so it needn't be nearer the real one than the gap without."], "caution": "Some of these results are doubtful; see the notes after them.", "values": {"host_band_gap_eV": 1.92, "stable_charges": [0, -1], "further_charges_may_be_stable": true, "transition_levels": [{"charges": "0/-1", "above_valence_band_eV": 0.33, "below_conduction_band_eV": 1.59}], "formation_energy_with_fermi_level_at_valence_band_top_eV": {"+1": 0.82, "0": 0.78, "-1": 1.11}, "formation_energy_with_fermi_level_in_mid_gap_eV": 0.15, "growth_for_these_energies": {"favours_the_defect": "most", "chemical_potentials_from_elements_at_0_K_eV": {"Li": -2.14, "Be": -1.88}, "in_equilibrium_with": ["the phases into which the crystal would decompose, in its place", "elemental Se", "solid BeSe from the Materials Project", "solid Li₂Se from the Materials Project"]}, "unpaired_electrons": {"0": 1, "-1": 0}}, "structure": {"cell": {"a": 6.797, "b": 8.027, "c": 6.567}, "sites": [["Hg", "4a", 0.0879, 0.1249, 0], ["Be", "4a", 0.0712, 0.6256, 0.0068], ["Se", "4a", 0.0536, 0.5962, 0.6653], ["Se", "4a", 0.1103, 0.1527, 0.5978]], "relaxed_in": "r²SCAN", "starting_structure": "a calculated one from the Alexandria database"}, "ground_state": {"method": "r²SCAN", "program": "our DFT code", "energy_above_hull_meV_per_atom": 30, "magnetic_order": "none"}, "notes_on_the_results": {"notes": ["Aligned by the mean electrostatic potential, HSE06's valence-band top lies 0.29 eV below r²SCAN's, and its conduction-band bottom 0.18 eV above r²SCAN's, whose gap is 1.45 eV with the supercell's settings. These values leave out spin–orbit coupling, which narrows the ground state's gap by 0.10 eV. Unless it is said below, a deep level stays put while those edges move, so its depth changes by that edge's shift.", "At the level (0/−1) the hole is localised on a pair of Se that were 3.59 Å apart. Its energy is taken from the orbital that it empties, in the distorted cell with that orbital filled, since r²SCAN would spread it out, and moves with the valence-band top from r²SCAN to HSE06. In our tests holes that spread this far over their neighbours came out 0.2 to 0.3 eV too deep in a cell of the usual size. So this acceptor may really be shallow. It isn't known whether the defect can turn positive, since no starting structure put a second hole into the first one's distortion.", "At a charge of −1, it has 4 Se at 2.42 Å, where Be had 4 Se at 2.23 to 2.26 Å. At a charge of 0 the defect has the localised hole. It is shared by two Se, which close from 3.59 to 3.34 Å and hold 30% and 23% of its orbital.", "At a charge of +1 it or the atoms near it can rearrange, but the best such structure that was found misses being stable by 0.04 eV where it comes nearest: it has 4 Se at 2.32 to 2.47 Å, where Be had 4 Se at 2.23 to 2.26 Å, and lies 0.5 Å off the site, and 2 Se atoms have moved 0.6 to 0.7 Å off their sites, and two Se have formed a bond of 2.42 Å.", "These energies put the crystal 30 meV per atom above its competing phases of other formulas, so it is taken as level with them, which narrows the chemical potentials' range or fixes them.", "The following capture's numbers are only for information, and aren't settled, since the carrier is loosely trapped, and in GaN such a one's emission came out 0.8 eV too low. At a charge of 0 the defect can capture an electron from the conduction-band bottom, which frees 1.59 eV. The atoms then move, by 4.6 amu^½ Å in mass-weighted distance, and give 0.39 eV to phonons, so the emission peaks at 1.20 eV. Of that relaxation, 0.11 eV is the correction for the cell's size, mostly for the ions' polarisation beyond it. The motion and its forces are only those within the cell. By the forces that set off that motion, the phonons' mean energy is 32 meV, and so the Huang–Rhys factor is 12. That makes the band 0.26 eV wide at half its height in the cold, and 0.35 eV at 300 K. The two states' parabolas cross 0.93 eV up, which is the classical barrier to capture without light. Any error in HSE06's gap passes into these energies.", "With the Fermi level less than 0.81 eV below the conduction-band bottom its energy is below zero, so it would form until it had pushed the Fermi level back."]}, "run_times": {"this_property": ["Our DFT code, r²SCAN single point (16 atoms, 36 k-points): 16 s on 4 vCPUs (AMD EPYC).", "Our DFT code, HSE06 single point (16 atoms, 54 k-points): 5.3 min on 16 vCPUs (Intel Xeon).", "Our DFT code, r²SCAN single point with band energies (16 atoms, 54 k-points, bands at 4 k-points): 27 s on 4 vCPUs (AMD EPYC).", "Our DFT code, r²SCAN DFPT Γ-point phonons, permittivity and Born charges with their ground state (16 atoms, 72 k-points, further k-points of its own for the field's response): 3.0 min on 16 vCPUs (AMD EPYC).", "pydefect, finite-size charge corrections, 13 runs: 2 to 5 s each on 4 vCPUs (AMD EPYC), summing to 39 s.", "Its runs, timed or not, include those on the perfect crystal, and any on an element, but not those behind its hull of competing phases."]}}